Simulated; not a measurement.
{"material": "amorphous Ge₄₀S₂₉Se₁₉Te₁₂", "family": "selector and phase-change alloys", "design": {"base": "Ge", "second": "Te", "second_percent": 12, "third": "Se", "third_percent": 19, "fourth": "S", "fourth_percent": 29}, "nominal_atomic_percent": {"Ge": 40.0, "S": 29.0, "Se": 19.0, "Te": 12.0}, "method": "One cell of this glass, which learned potentials quenched from the melt and DFT then relaxed. One cell's values scatter about the glass's. The melts were cooled under a load, which was chosen to bring six trial glasses near their measured densities. So fast a quench leaves more disorder than a real glass has, and the composition may really crystallise or unmix. VASP then calculated the cells in r²SCAN+rVV10 at one k-point, without spin. A cell counts as relaxed if no force is over 0.15 eV/Å. A learned potential proposes how the ions follow a strain or a field, and directions in which it slides are pinned. That can leave one cell's modulus a fifth too high. The moduli are Voigt's averages, an upper bound. Neighbours are counted within 0.4 Å of the sum of their covalent radii but not across four-membered rings, and their means are over the atoms. The mean bond length averages each kind of bond's median. The formation energy is from the elements' crystals and molecules, whose runs had their own cutoff and k-meshes, with no correction. The electrons' responses are plain r²SCAN's. The spectrum is of independent electrons on a finer mesh, with the empty bands raised by HSE06's shift. Tauc's line is fitted where α is 100,000 to 400,000 per cm. The index is at 1550 nm, from that spectrum alone. The index leaves out the defects' absorption, below the Tauc gap or under 0.25 eV in r²SCAN. A nearly gapless cell's index can be a fifth from the others'.", "check_against_measurements": {"summary": "Against measurements on chalcogenide films and glasses, this method's mean error, and its root-mean-square error in a change, were: density 3% low and 4% (32 cases, and 1 with no value); Young's modulus 14% low and 20% (32 cases); index 7% high and 11% (18 cases); dielectric constant κ 4% high and 24% (8 cases, and 2 with no value); Tauc gap 22% low and 29% (27 cases). Over amorphous materials of all sorts, they were 1% high and 2% for 50 bond lengths, and 1% high and 13% for 53 coordination numbers. Between like materials the Tauc gap did no better than predicting no change. There were too few cases to judge dielectric constant κ. No formation energy or thermal conductivity was compared.", "properties": {"density": {"bar": "met", "least_change_taken_as_resolved": "10%"}, "Young's modulus": {"bar": "missed, with an error in a change of 20%, against a bar of 13% and 44% for predicting no change", "least_change_taken_as_resolved": "22%"}, "refractive index": {"bar": "missed, with an error in a change of 11%, against a bar of 3.5% and 22% for predicting no change", "least_change_taken_as_resolved": "13%"}, "mean bond length": {"bar": "missed, with an error in a change of 2.7% among films, against a bar of 2% and 22% for predicting no change", "least_change_taken_as_resolved": "4%"}, "mean coordination number": {"bar": "missed, with an error in a change of 13% (15% among films), against a bar of 10% and 69% for predicting no change", "least_change_taken_as_resolved": "17%"}}, "failed": {"Tauc gap, between like materials": "an error in a change of 29%, against a bar of 9% and 24% for predicting no change"}}, "atoms_in_the_cell": {"Ge": 40, "S": 29, "Se": 19, "Te": 12}, "density_g_per_cm3": 4.029, "youngs_modulus_gpa": 18.335, "mean_coordination": 2.74, "mean_bond_length_angstrom": 2.386, "formation_energy_ev_per_atom": -0.157, "static_dielectric_constant": 13.264, "refractive_index": 2.857, "tauc_gap_ev": 1.203, "bulk_modulus_gpa": 16.31, "shear_modulus_gpa": 6.984, "electronic_dielectric_constant": 7.793, "hse06_gap_between_levels_at_gamma_ev": 0.701, "failures": [], "structure_from_the_learned_potential": {"cubic_cell_side_angstrom": 14.046, "positions_angstrom": {"Ge": [[8.195, 9.312, 7.232], [1.977, 2.568, 8.426], [9.671, 5.928, 8.73], [5.018, 10.378, 4.397], [10.79, 1.533, 1.708], [9.233, 2.566, 8.239], [0.725, 3.662, 0.989], [2.679, 6.594, 4.593], [1.63, 10.039, 13.305], [5.448, 2.064, 6.971], [4.638, 1.38, 2.915], [13.119, 4.379, 2.813], [6.813, 9.002, 1.456], [0.7, 7.614, 11.333], [4.437, 8.184, 7.398], [10.034, 7.231, 4.748], [3.897, 0.007, 6.24], [3.66, 12.761, 9.285], [13.804, 10.948, 11.939], [9.901, 5.838, 1.56], [11.957, 10.895, 5.616], [9.602, 10.994, 3.725], [4.331, 4.944, 13.681], [1.629, 1.641, 2.161], [4.572, 4.908, 7.509], [9.597, 12.502, 10.025], [7.013, 13.93, 9.691], [11.849, 3.966, 6.562], [14.0, 12.884, 0.788], [6.894, 2.688, 0.636], [11.3, 1.298, 8.987], [1.328, 4.275, 12.269], [8.8, 9.197, 9.851], [2.022, 8.533, 8.136], [1.331, 10.931, 5.847], [0.096, 0.547, 11.463], [4.445, 11.536, 0.497], [13.799, 7.61, 7.079], [7.905, 6.591, 12.492], [7.81, 13.871, 2.416]], "S": [[1.156, 7.87, 13.496], [7.552, 1.094, 7.736], [2.246, 0.258, 7.932], [5.946, 9.77, 7.656], [5.557, 3.182, 12.988], [1.05, 0.248, 13.45], [6.042, 3.125, 2.64], [5.21, 12.789, 7.549], [3.479, 0.743, 1.142], [11.199, 13.139, 8.631], [13.64, 12.327, 5.766], [1.946, 10.811, 7.969], [11.611, 2.872, 3.381], [5.969, 4.054, 5.985], [8.826, 11.949, 1.862], [5.457, 6.582, 8.596], [3.311, 5.339, 11.766], [9.154, 1.227, 3.363], [4.598, 7.889, 5.127], [7.731, 11.939, 8.982], [8.774, 0.258, 11.074], [4.603, 9.658, 2.129], [14.001, 5.559, 10.937], [8.914, 5.571, 3.511], [10.166, 10.637, 11.056], [10.085, 7.362, 10.36], [2.581, 8.232, 10.286], [11.773, 5.227, 8.419], [3.675, 10.458, 12.63]], "Se": [[7.116, 0.366, 0.229], [2.81, 2.012, 4.289], [1.877, 2.087, 10.917], [12.223, 6.186, 1.523], [8.455, 6.785, 6.836], [5.906, 13.61, 3.885], [13.153, 5.334, 5.116], [2.386, 5.383, 6.772], [11.922, 9.305, 7.337], [0.305, 12.58, 10.254], [2.95, 12.034, 4.56], [12.974, 9.08, 10.743], [10.022, 12.307, 5.63], [4.556, 3.087, 9.05], [8.429, 4.162, 9.768], [11.753, 10.105, 3.346], [13.845, 0.113, 2.744], [5.069, 0.295, 10.804], [9.597, 3.396, 6.054]], "Te": [[11.912, 1.867, 11.458], [9.339, 3.623, 0.19], [9.506, 7.969, 0.108], [6.256, 6.455, 0.594], [13.102, 1.785, 7.178], [0.705, 8.618, 4.743], [6.594, 8.801, 11.419], [11.981, 11.851, 13.59], [7.955, 9.064, 4.201], [1.553, 11.021, 1.617], [7.088, 10.742, 13.343], [2.819, 5.057, 1.72]]}}, "structure_relaxed_by_dft": {"cubic_cell_side_angstrom": 14.144, "positions_angstrom": {"Ge": [[8.227, 9.478, 7.34], [2.137, 2.562, 8.446], [9.757, 6.033, 8.803], [5.026, 10.194, 4.347], [10.853, 1.554, 1.736], [9.452, 2.61, 8.392], [0.838, 3.507, 1.239], [2.651, 6.7, 4.638], [1.665, 10.139, 13.415], [5.907, 2.38, 6.224], [4.76, 1.103, 3.062], [13.115, 4.406, 2.739], [6.885, 9.019, 1.358], [0.778, 7.657, 11.444], [4.46, 8.259, 7.506], [9.953, 7.33, 4.838], [3.472, 13.921, 6.246], [4.07, 12.843, 9.195], [13.963, 11.006, 11.985], [9.85, 5.881, 1.56], [11.948, 10.988, 5.792], [9.669, 11.121, 3.782], [4.302, 4.798, 13.87], [1.364, 1.554, 2.719], [4.557, 5.0, 7.34], [9.707, 12.598, 10.077], [7.287, 0.055, 9.806], [11.946, 4.105, 6.554], [14.025, 12.985, 0.697], [6.874, 2.586, 0.677], [11.515, 1.35, 9.053], [1.25, 4.24, 12.408], [8.842, 9.255, 9.951], [2.032, 8.624, 8.195], [1.225, 11.123, 5.953], [0.283, 0.503, 11.507], [4.506, 11.587, 0.596], [13.889, 7.743, 7.106], [7.765, 6.621, 12.562], [7.996, 13.865, 2.348]], "S": [[1.258, 7.943, 13.61], [7.903, 1.093, 7.881], [2.199, 0.136, 8.062], [5.922, 9.9, 7.764], [5.382, 2.93, 13.216], [1.129, 0.207, 13.546], [6.046, 2.921, 2.736], [5.333, 13.279, 7.162], [3.195, 0.612, 1.596], [11.351, 13.265, 8.718], [13.598, 12.468, 5.929], [2.122, 10.931, 7.955], [11.596, 2.954, 3.404], [5.876, 4.644, 5.611], [9.163, 12.033, 1.811], [5.33, 6.555, 8.701], [3.25, 5.284, 11.984], [9.235, 1.156, 3.403], [4.656, 7.82, 5.217], [7.754, 12.102, 9.103], [8.998, 0.235, 11.256], [4.565, 9.579, 2.129], [14.123, 5.611, 11.036], [8.925, 5.644, 3.556], [10.246, 10.713, 11.087], [10.136, 7.426, 10.487], [2.616, 8.359, 10.371], [11.883, 5.42, 8.39], [3.73, 10.566, 12.793]], "Se": [[7.294, 0.307, 0.176], [3.503, 1.881, 5.013], [2.048, 2.11, 10.999], [12.195, 6.076, 1.303], [8.414, 6.897, 6.987], [6.081, 13.332, 3.681], [13.07, 5.51, 4.973], [2.286, 5.404, 6.735], [12.008, 9.419, 7.519], [0.474, 12.618, 10.302], [2.665, 12.448, 4.56], [13.11, 9.094, 10.871], [10.01, 12.406, 5.736], [4.757, 2.936, 8.501], [8.612, 4.237, 9.888], [11.787, 10.102, 3.549], [13.539, 0.071, 2.633], [5.234, 0.359, 10.763], [9.685, 3.481, 6.187]], "Te": [[12.222, 1.865, 11.514], [9.245, 3.665, 0.21], [9.485, 7.966, 0.038], [6.118, 6.394, 0.606], [13.234, 1.918, 7.155], [0.726, 8.834, 4.787], [6.614, 8.949, 11.539], [12.065, 11.93, 13.529], [7.886, 9.266, 4.21], [1.433, 11.138, 1.63], [7.045, 10.965, 13.448], [2.794, 5.083, 1.841]]}}, "run_times": ["melt and quench on a learned NEP in LAMMPS, and an anneal on PET-MAD-S 1.6, 6 runs (100 atoms): 1,098 to 1,156 s each on 4 vCPUs (AMD EPYC).", "r²SCAN+rVV10 relaxation in VASP, 6 runs (100 atoms): 252 to 1,296 s each on 16 vCPUs (AMD EPYC, Intel Xeon).", "r²SCAN response to a field in VASP, 4 runs (100 atoms): 1,763 to 4,124 s each on 16 vCPUs (AMD EPYC, Intel Xeon).", "r²SCAN+rVV10 force constants in VASP, 4 runs (100 atoms): 565 to 999 s each on 16 vCPUs (AMD EPYC).", "r²SCAN+rVV10 elastic constants in VASP, 6 runs (100 atoms): 629 to 1,325 s each on 16 vCPUs (AMD EPYC, Intel Xeon).", "HSE06 levels in VASP, 4 runs (100 atoms): 194 to 246 s each on 16 vCPUs (AMD EPYC).", "r²SCAN optical spectrum in VASP, 4 runs (100 atoms): 544 to 1,343 s each on 16 vCPUs (AMD EPYC, Intel Xeon)."]}